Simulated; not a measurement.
{"formula": "Cu2HgMnSe4", "space_group": "I-42m", "property": "orbital make-up of the electronic states", "method": {"name": "r²SCAN, with Löwdin's projections of the states", "program": "our DFT code", "known_error": "In our tests on 61 crystals, our DFT code and VASP agreed within 0.05 eV on a centre and 1 point on a share nine times in ten, but another choice of orbitals often changes a share by 10 to 60% of itself, and typically moves a centre by 0.1 eV, or by 0.3 for an early metal's d and 0.7 for a metal's p."}, "notes": ["Our DFT code projects the states on free atoms' orbitals, made orthogonal by Löwdin's method, and our own script averages over energy, so counts and shares are approximate.", "A shell's centre is the mean energy of the middle 80% of its filled states, over all its element's atoms, and its marks are the means around their 10% and 90% points. Its count includes its share of the bonds, so a formally empty shell has one too.", "Energies are from the Fermi level, and states are counted down to −12 eV, or −17 for Hg 5d and Se 4p. A shell may have gaps between its marks, so its centre is a mean and needn't be a level. Weight in a distant band can pull a mark far out, and the centre too.", "Densities of states are of both spins, and are converged to about 5%, except beside narrow peaks and in dips. Those at the Fermi level are averaged over about 0.1 eV, so beside a steep edge they take in its tail.", "The rest of the states lies in shells that aren't named, such as most elements' outer s, or in no orbital, as between the atoms. Most metals' empty p shells aren't projected on, so their neighbours' counts and shares take in part of that weight.", "These states are calculated without spin–orbit coupling, which would split Hg 5d and Se 4p.", "The remaining notes are on the crystal's structure and ground state.", "Without a U, r²SCAN can turn an insulating sulfide or selenide with moments into a metal, as r²SCAN did GaV₄S₈ in our tests, though most such metals had no gap in HSE06 either.", "r²SCAN can give a metal moments that are too large, or that the real one lacks, and can choose the wrong order."], "structure": {"cell": {"a": 5.704, "c": 11.361}, "sites": [["Cu", "4d", 0, 0.5, 0.25], ["Hg", "2a", 0, 0, 0], ["Mn", "2b", 0, 0, 0.5], ["Se", "8i", 0.2319, 0.2319, 0.362]], "relaxed_in": "r²SCAN", "starting_structure": "a calculated one from the Alexandria database"}, "values": {"filled_shells": {"Cu 3d": {"electrons_per_atom": 9.6, "centre_eV": -2.25, "lower_mark_eV": -3.7, "upper_mark_eV": -0.8}, "Hg 5d": {"electrons_per_atom": 9.9, "centre_eV": -6.74, "lower_mark_eV": -6.9, "upper_mark_eV": -5.6}, "Mn 3d": {"electrons_per_atom": 5.3, "centre_eV": -2.9, "lower_mark_eV": -4.2, "upper_mark_eV": -1.0}, "Se 4p": {"electrons_per_atom": 4.8, "centre_eV": -2.95, "lower_mark_eV": -5.1, "upper_mark_eV": -0.6}}, "states_at_the_fermi_level_per_eV_per_atom": 0.37, "mean_states_per_eV_per_atom_in_ranges_from_the_fermi_level": {"−1.5 to 0 eV": 0.93, "−0.3 to 0 eV": 0.62, "0 to 0.3 eV": 0.31, "0 to 1.5 eV": 0.17}, "shares_at_the_fermi_level_percent": {"Se 4p": 57, "Cu 3d": 28, "Mn 3d": 8, "Hg 5d": 1, "the rest": 6}, "states_at_the_fermi_level_per_eV_per_atom_of_its_element": {"Cu 3d": 0.41, "Hg 5d": 0.031, "Mn 3d": 0.23, "Se 4p": 0.42}}, "ground_state": {"method": "r²SCAN", "program": "our DFT code", "energy_above_hull_meV_per_atom": 40, "magnetic_order": "ferrimagnetic"}, "notes_on_the_results": {"notes": ["Within 1.5 eV of the Fermi level the density of states, per eV and atom and averaged over about 0.1 eV, is highest (1.15) at −1.25 eV. Within 1.5 eV of the Fermi level it is lowest (0.015) at +1.25 eV."]}, "run_times": {"this_property": ["Our DFT code, r²SCAN single point with density of states (8 atoms, 7×7×7 k-mesh, 13×13×13 k-mesh for the density of states, spin-polarised): 3.2 min on 16 vCPUs (Intel Xeon)."]}}